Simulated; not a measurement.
{"formula": "FeRhAu2", "space_group": "P4mm", "property": "optical response and colour of a metal", "method": {"name": "r²SCAN", "program": "dft", "known_error": "In our tests on 21 metals, its reflectance near 633 nm missed the measured one by 4 percentage points in the median, but by 19 to 28 in copper, TiN and AuAl₂, and in an earlier test by 38 in VN."}, "notes": ["The spectrum is that of independent particles, without local fields or spin–orbit coupling. The free electrons' damping isn't calculated, but taken as 0.1 eV. The transitions between bands are smeared by 0.1 eV, and their lifetimes, which would smooth peaks and dips, are left out.", "A reflectance is a flat surface's at normal incidence, and the colour is that of its mirror reflection in daylight. They and ε are means over polarisations. The film is free-standing and has that mean ε, and the sunlight is AM1.5G. The sphere is far smaller than the wavelength, and a value for a range is a mean over photon energy.", "r²SCAN puts the filled d bands of Au too high, so any transitions from them begin too low, in a true metal by some tenths of an eV. These are the figures of the magnetic order that is given, and can change much with that order. The plasma energy and colour can be far off if the moments are false.", "The lowest plasmon is taken as the first energy at which ε₁ rises through zero with an ε₂ under 2, or under 5 if that zero is sharp.", "The remaining notes are on the crystal's structure and ground state.", "r²SCAN puts the magnetic metals Cr, Fe and Co too low in energy beside many of their compounds, so one that has been made can seem unstable, most of all where that element is among its competing phases.", "The magnetic orders were compared without spin–orbit coupling, which is strong on Rh, and can change which is lowest.", "r²SCAN can give a metal moments that are too large, or that the real one lacks, and can choose the wrong order."], "structure": {"cell": {"a": 2.903, "c": 7.363}, "sites": [["Fe", "1a", 0, 0, 0], ["Rh", "1b", 0.5, 0.5, 0.1981], ["Au", "1a", 0, 0, 0.4679], ["Au", "1b", 0.5, 0.5, 0.7528]], "relaxed_in": "r²SCAN", "starting_structure": "a calculated one from the Alexandria database"}, "values": {"unscreened_plasma_energy_of_free_electrons_eV": 5.71, "least_unscreened_plasma_energy_over_polarisations_eV": 5.65, "polarisation_of_plasmon_and_onset": "none, as they are those of the mean ε", "lowest_plasmon_eV": null, "interband_onset_eV": null, "reflectance_percent": {"450 nm": 62, "550 nm": 63, "633 nm": 63, "650 nm": 63}, "permittivity_at_633_nm": {"ε1": -8.0, "ε2": 23}, "interband_ε2": {"0.5 eV": 72, "0.75 eV": 58, "1 eV": 52, "1.25 eV": 32, "1.5 eV": 27, "2 eV": 22, "3 eV": 12, "5 eV": 5.8}, "plasmonic_quality_−ε1/ε2_at_633_nm": 0.35, "colour_CIELAB": {"L*": 83, "a*": 1, "b*": 1, "C*": 1}, "sunlight_absorbed_by_an_opaque_piece_percent": 32, "daylight_through_a_10_nm_film_percent": 20, "width_of_hyperbolic_range_eV": 0.0, "absorption_of_a_small_sphere_in_water_um2_per_um3": {"400 to 700 nm": 15, "700 to 1350 nm": 4.0}, "mean_interband_ε2_from_800_to_2500_nm": 46}, "ground_state": {"method": "r²SCAN", "program": "dft", "energy_above_hull_meV_per_atom": 99, "magnetic_order": "ferromagnetic"}, "notes_on_the_results": {"notes": ["The mean ε₁ first rises through zero at 9.34 eV, but with an ε₂ of 2.7 that is too damped to count as a plasmon. With such a loss a zero counts only if its width is under a fifth of its energy, and this one's width is more than that energy. The mean ε has no plasmon up to 24 eV.", "The mean ε₂ of the transitions between bands is already over 1 at 0.3 eV, the lowest energy that is looked at, so no onset is given.", "At 633 nm, depending on the polarisation, it reflects 64% across c and 62% along c, a contrast of 2 points.", "The absorption of a small sphere of it in water has no strong, clear peak between 0.5 and 5 eV, but rises to 86 μm² per μm³ by 5 eV. The sphere's plasmon needs ε₁ near −3.5 and a small ε₂."]}, "run_times": {"this_property": ["r²SCAN single point with independent-particle optics (4 atoms, 4,096 k-points, 69 bands, k·p interpolation between the k-points, spin-polarised): 4.0 min on 4 vCPUs (Intel Xeon)."]}}